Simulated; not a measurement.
{"formula": "K4Ti2(PO4)F9", "space_group": "P2_1/c", "property": "refractive index and optical absorption", "method": {"name": "r²SCAN by independent particles, moved to HSE06's gap, without excitons, local fields, phonons or spin–orbit coupling", "program": "dft", "known_error": "In our tests on 54 crystals with direct gaps over 1.2 eV, it missed the refractive index measured below the gap by 3% on average, while Abbe numbers were about a quarter too high, and absorption near the edge was often only half the measured."}, "notes": ["The onsets share the error of HSE06's gap. In our tests on 35 oxides of early transition metals to which it gave over 4 eV, HSE06's gap was always wider than the measured one, mostly an edge of absorption, by 1.0 eV on average.", "Coordinates of k are in the reciprocal axes of the conventional cell.", "The remaining notes are on the crystal's structure and ground state.", "In a wide-gap oxide of Ti, V, Nb, Ta, Mo or W, the gap in r²SCAN is typically 0 to 15% below the measured edge of absorption, by our tests."], "structure": {"cell": {"a": 5.808, "b": 10.949, "c": 20.094, "beta": 105.89}, "sites": [["K", "4e", 0.1237, 0.2417, 0.1376], ["K", "4e", 0.3404, 0.0456, 0.8302], ["K", "4e", 0.3589, 0.0419, 0.3499], ["K", "4e", 0.4589, 0.7256, 0.4854], ["Ti", "2a", 0, 0, 0], ["Ti", "2c", 0, 0, 0.5], ["Ti", "4e", 0.2845, 0.7466, 0.7559], ["P", "4e", 0.0432, 0.7473, 0.0927], ["O", "4e", 0.0682, 0.6656, 0.5338], ["O", "4e", 0.1201, 0.6195, 0.073], ["O", "4e", 0.2031, 0.2501, 0.3976], ["O", "4e", 0.2392, 0.7139, 0.6591], ["F", "4e", 0.0575, 0.632, 0.7655], ["F", "4e", 0.0575, 0.6303, 0.241], ["F", "4e", 0.1506, 0.5372, 0.4312], ["F", "4e", 0.175, 0.5773, 0.9454], ["F", "4e", 0.2603, 0.1004, 0.5424], ["F", "4e", 0.2916, 0.0529, 0.0601], ["F", "4e", 0.3407, 0.7242, 0.3525], ["F", "4e", 0.4736, 0.127, 0.7211], ["F", "4e", 0.4735, 0.1373, 0.2404]], "relaxed_in": "r²SCAN", "starting_structure": "a measured one from the Crystallography Open Database"}, "values": {"refractive_index_at_long_wavelengths": 1.55, "electronic_permittivity": 2.41, "refractive_index_at_589_nm": 1.57, "refractive_index_at_589_nm_by_polarisation": {"along a": 1.55, "along b": 1.58, "perpendicular to the ab plane": 1.58}, "birefringence_at_long_wavelengths": 0.03, "birefringence_at_589_nm": 0.036, "abbe_number": 41, "onset_of_direct_absorption_at_1_per_μm_eV": 4.99, "onset_above_band_gap_eV": 0.0, "onset_of_direct_absorption_at_10_per_μm_eV": 5.01, "direct_absorption_at_589_nm_per_μm": 0, "efficiency_of_an_ideal_solar_cell_0.5_μm_thick_by_direct_absorption_percent": 0.0}, "ground_state": {"method": "r²SCAN", "program": "dft", "energy_above_hull_meV_per_atom": 0, "magnetic_order": "none"}, "notes_on_the_results": {"notes": ["Every transition is moved up by 1.36 eV, which makes the least direct gap 4.99 eV, as in HSE06. That is also its band gap.", "The transition across r²SCAN's least direct gap, at the zone-boundary point k = (0.5, 0, 0), is weak: its Kane energy 2|p|²/m is 0.24 eV, as a mean over polarisations. Several states lie at each end, and the Kane energy is summed over those at one end. The first transition at that point whose mean Kane energy is 1 eV or more lies 2.30 eV higher. But absorption is strong just above that gap, so the transition across the least direct gap doesn't describe the edge.", "Some polarisation reaches 1 per μm at 4.99 eV, and at 5.20 eV all of them do, a spread of 0.21 eV. The first polarisation lies along b and the last at 8° from a, 90° apart.", "Up to 12 eV, the mean ε₂, smoothed by 0.1 eV, has 7 peaks, of which the lowest in energy and the most prominent are 0.96 at 5.1 eV, 3.7 at 7.6 eV, 2.2 at 10.2 eV and 2.8 at 10.9 eV."]}, "run_times": {"this_property": ["HSE06 single point with band energies (80 atoms, 6 k-points, bands at 1 k-point): 1.7 min on 32 vCPUs (Intel Xeon).", "r²SCAN single point with independent-particle optics (80 atoms, 16 k-points, 8-point k-mesh for the optics, 597 bands, k·p interpolation between the k-points): 4.0 min on 16 vCPUs (Intel Xeon).", "r²SCAN single point with independent-particle optics (80 atoms, 16 k-points, 1 k-point for the optics, 182 empty bands): 1.8 min on 16 vCPUs (Intel Xeon).", "Together these used 2.5 vCPU-hours."]}}